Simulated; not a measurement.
{"property": "capture of carriers at a defect's level", "host": "β-Ga₂O₃", "formula": "Ga2O3", "space_group": "C2/m", "defect": "Al on a site of Ga next to S on a site of O", "symbol": "Al_Ga–S_O", "level": "(+1/0)", "lies_on": "site 1 of O's 3 kinds (3 Ga at a mean 1.91 Å in the crystal) and site 2 of Ga's 2 kinds (6 O at a mean 2.00 Å in the crystal)", "series": ["Capture at the levels of Al_Ga–S_O in β-Ga₂O₃", "Capture at the (+1/0) level of Al_Ga in β-Ga₂O₃, alone and with a neighbouring defect", "Capture at the (+1/0) level of S_O in β-Ga₂O₃, alone and with a neighbouring defect"], "method": "Every value is calculated by DFT, and not measured, in our plane-wave PAW DFT code. Each is under its method's name: the screened hybrid HSE06; DD-r²SCAN, which is r²SCAN with a share of 1/ε∞ = 0.265 of unscreened exact exchange; the middle-range hybrid HISS; or plain r²SCAN, whose gap is too narrow. The cell has 170 sites, on r²SCAN's lattice, with one mean-value k-point and smooth cutoffs centred on 510 eV (HSE06 and HISS) and 540 eV (DD-r²SCAN and r²SCAN). Each charge's start came from a search of many sites, shapes and spins in r²SCAN and HSE06, on an earlier build. HSE06 relaxed those starts. To find two states that a downhill path joins, one charge's structure is then given the other charge and relaxed. Each method relaxed both states at those spins, and followed each along the line through the minima, with closed shells kept unpolarised. Lower electronic states were searched for at both minima's structures, and not at the other points. The points take a looser SCF tolerance than the default, which moved a test's energy by under 0.2 meV. Where the carrier leaves its orbital on the defect, the difference of the two curves is extended as a straight line. Levels have Kumagai and Oba's correction (Phys. Rev. B 89, 195205), and count from that method's own band edges. The ions beyond the cell are added, as a second vibration that a point charge displaces, to the relaxation energies, Huang–Rhys factors, light, barriers and cross-sections. Cross-sections follow Alkauskas, Yan and Van de Walle (Phys. Rev. B 90, 075202), on each method's anharmonic curves. All take HSE06's electron–phonon coupling with the bands within 26 meV of the edge, uncorrected for the cell's charge, and a point charge's Sommerfeld factor at HSE06's harmonic mean mass. That analysis is by our own code. There is no spin–orbit coupling, dispersion term, vibrational entropy or narrowing of the gap by vibrations.", "lab_check": {"result": "This kind missed most of the marks that were set before it was compared with measurements. Only its levels passed. The figures are HSE06's, mostly for Si, Ge and GaN, and no gate oxide or silicon nitride was checked.", "levels": "Passed in HSE06 and DD-r²SCAN, and missed in the other two. 55 of 57 were found, and missed by 0.13 eV on average (10% of the gap), and by up to 0.67. DD-r²SCAN's missed by 0.13, HISS's by 0.18 and r²SCAN's by 0.28. Differences within a host missed by 0.14 eV, which is 90% of their mean size, though those over 0.2 eV had the right sign in 93% of pairs. The only three in oxides (Ga₂O₃ and ZnO) were all about 0.4 eV too shallow (34 to 71% of their depth). HSE06's gaps of GaN and AlN are 8% too narrow, and the other hybrids' 5 to 16% too wide. Oxides' gaps may be further off.", "relaxation_energies": "Missed. 20 were too large by 0.17 eV on average (53% of the measured mean), as an offset and not a factor, and the other hybrids' were larger still. In GaN about 0.07 eV of that comes from how the measured ones are defined. Changes within a host were good to 28%, and those over 0.1 eV had the right sign in 96% of pairs. Ten phonon energies were 37% too low, largely as they leave out the ions beyond the cell.", "light": "Missed. All 16 energies were too low, by 0.45 eV on average (17%; DD-r²SCAN's missed by 12% and HISS's by 11%) and by up to 1.3 in ZnO, though changes over 0.2 eV within a host all had the right sign. Ten widths in GaN were within 11% on average, but their order was unreliable.", "cross_sections": "Missed badly. 30 of 44 got a value. The 16 that release under three times their relaxation energy were off by a median factor of 10, and by up to 10⁵. The other 14 were off by a median factor of about 6,000, and by up to 10¹⁰ or more, nearly all too low, as were all 7 at attractive centres.", "barriers": "Missed. The cross-sections' own had a value for only 11, which missed by 0.02 eV on average, or as much as their size. Of the 16 classical barriers on the curves, 8 were under 0.1 eV, and the rest were 0.12 to 2.3 eV. So a high barrier or a small cross-section here doesn't show that the real capture is slow."}, "known_error": "A random sample, of 69 levels of 25 defects, was repeated in HSE06 in a cell about twice as large, at one k-point. In gaps over 2 eV the levels moved by 0.3% of the gap on average, the relaxation energies by 1.5% of their mean and the barriers by 5% of theirs. In narrower gaps those were 1.3%, 7% and 27%, the last mostly in a few cases. Cross-sections typically moved under twofold, but at worst by over 10⁵ (in Ge). By the later, fuller set of those repeats, about one in nine distances between the minima, and one in seven Huang–Rhys factors, moved by 10% or more. Searching 26 crossings in all coordinates changed their barriers by about 20% of their mean, and lowered 5 by over 0.1 eV. In a small cell, VASP's HSE06 repeated 172 sums of the two relaxation energies to 0.3% of their mean in the wider gaps, and to 0.5% in the narrower. In one more it ended in another electronic state, and was 55% higher. A barrier that rests on an extended curve is rough. Searching 61 defects again, with three times the random moves, found a lower state at 7 of their 183 stable charges (4%).", "definitions": "Q is the mass-weighted distance along the straight line from the higher charge's minimum (x = 0) to the lower's (x = 1). A charge's relaxation energy is its energy at the other's structure above its own minimum. Its phonon energy is from the cell's curvature along Q about that minimum, and its Huang–Rhys factor counts the phonons in its relaxation. A barrier on the curves is the least classical energy at which the two states meet, with the carrier at its band's edge. Tunnelling or a crossing off the line can make a real activation energy far lower, and a repulsive centre's field adds to it. Marcus's is (released − λ)²/4λ, for the mean relaxation energy λ, where the two are within twofold. A capture is inverted if it releases more than the final charge's relaxation energy. Light's energies are vertical ones, between the level and that band's edge. They're given where they lie in the gap and both charges keep the carrier on the defect, and don't show that it glows. A width is at half height, for a Gaussian. It takes one vibration along the line for all those in the cell, and so is narrower than they would give wherever soft and stiff ones both take part. A cross-section is for direct capture by many phonons alone, into one final structure, and is the coefficient over √(3kT/m), with the density-of-states mass. It leaves out capture through excited or hydrogen-like states, other vibrations, Auger capture and light, so a real one can be far larger. The carrier is taken to be in its band, though many oxides trap holes by themselves. A host's atom between the sites, with an empty site beside it, has sometimes just swung aside by about 1 Å, with its bonds whole. A small v is a vacancy.", "notes_with_values_in_HSE06_unless_they_name_another_method": ["In this host HSE06 traps a hole with no defect, about 0.24 eV from its band's edge. So a defect binds one only by as much as its level is deeper than that.", "Some of these results are doubtful; see the notes after them."], "band_gap_eV": {"HSE06": 4.21, "DD-r²SCAN": 5.54, "HISS": 5.39, "r²SCAN": 3.02}, "level_above_valence_band_eV": {"HSE06": 1.14, "DD-r²SCAN": 1.83, "HISS": 1.72, "r²SCAN": 0.46}, "distance_between_the_minima_u½Å": {"HSE06": 2.73, "DD-r²SCAN": 2.87, "HISS": 2.89, "r²SCAN": 2.41}, "longest_move_of_an_atom_Å": {"HSE06": 0.21, "DD-r²SCAN": 0.23, "HISS": 0.23, "r²SCAN": 0.18}, "part_of_each_relaxation_energy_from_ions_beyond_the_cell_eV": 0.3, "states": [{"charge": 1, "net_spin_μB": 1, "structure_in_HSE06": "One Al lies on a 6-fold site of Ga, with 5 O at 1.85 to 2.03 Å and 1 S at 2.35 Å. One S lies 0.32 Å from a 3-fold site of O, with 2 Ga at 2.23 to 2.35 Å, 1 Al at 2.35 Å and 4 O at 2.78 to 2.85 Å. Those two atoms are 2.35 Å apart.", "relaxation_is_a_rough_one_from_an_extended_curve_in": "r²SCAN", "relaxation_energy_eV": {"HSE06": 0.91, "DD-r²SCAN": 1.02, "HISS": 1.08, "r²SCAN": 0.7}, "phonon_energy_meV": {"HSE06": 27, "DD-r²SCAN": 28, "HISS": 28, "r²SCAN": 26}, "Huang_Rhys_factor": {"HSE06": 27.0, "DD-r²SCAN": 30.0, "HISS": 31.0, "r²SCAN": 19.0}}, {"charge": 0, "net_spin_μB": 0, "structure_in_HSE06": "One Al lies on a 6-fold site of Ga, with 5 O at 1.88 to 2.02 Å and 1 S at 2.30 Å. One S lies 0.41 Å from a 3-fold site of O, with 2 Ga at 2.18 to 2.26 Å, 1 Al at 2.30 Å and 1 O at 2.78 Å. Those two atoms are 2.30 Å apart.", "relaxation_energy_eV": {"HSE06": 1.03, "DD-r²SCAN": 1.12, "HISS": 1.16, "r²SCAN": 0.88}, "phonon_energy_meV": {"HSE06": 29, "DD-r²SCAN": 30, "HISS": 30, "r²SCAN": 29}, "Huang_Rhys_factor": {"HSE06": 29.0, "DD-r²SCAN": 32.0, "HISS": 32.0, "r²SCAN": 23.0}}], "electron_capture": {"reaction": "Al_Ga–S_O(+1) + e⁻ → Al_Ga–S_O(0)", "centre": "attractive", "energy_released_eV": {"HSE06": 3.07, "DD-r²SCAN": 3.71, "HISS": 3.67, "r²SCAN": 2.56}, "Marcus's_barrier_eV": {"HSE06": 1.13, "DD-r²SCAN": 1.63, "HISS": 1.46, "r²SCAN": 1.0}, "emitted_light_eV": {"HSE06": 2.03, "DD-r²SCAN": 2.59, "HISS": 2.51, "r²SCAN": 1.68}, "its_width_at_0_K_eV": {"HSE06": 0.5, "DD-r²SCAN": 0.51, "HISS": 0.52, "r²SCAN": 0.48}, "absorbed_light_that_frees_the_carrier_eV": {"HSE06": 3.98, "DD-r²SCAN": 4.73, "HISS": 4.75}, "doubts_on_the_cross_section": "An attractive centre often captures much faster through its hydrogen-like states.", "direct_multiphonon_cross_section_at_300_K_cm²": {"HSE06": 1e-23, "DD-r²SCAN": "under 1e-24", "HISS": "under 1e-24", "r²SCAN": 1.7e-21}, "in_HSE06": {"coupling_eV_per_u½Å": 0.016, "coupling_taken_at": "Al_Ga–S_O(0)", "Sommerfeld_factor_at_300_K": 7.7, "coefficient_at_300_K_cm³_per_s": 2.4e-16, "cross_section_cm²": {"150 K": "under 1e-24", "450 K": 2.9e-22}, "its_activation_energy_near_300_K_eV": 0.19}}, "hole_capture": {"reaction": "Al_Ga–S_O(0) + h⁺ → Al_Ga–S_O(+1)", "centre": "neutral", "energy_released_eV": {"HSE06": 1.14, "DD-r²SCAN": 1.83, "HISS": 1.72, "r²SCAN": 0.46}, "barrier_rests_on_an_extended_curve_in": "HSE06 and r²SCAN", "barrier_on_the_curves_eV": {"HSE06": 0.02, "r²SCAN": 0.02}, "Marcus's_barrier_eV": {"HSE06": 0.01, "DD-r²SCAN": 0.13, "HISS": 0.08, "r²SCAN": 0.03}, "emitted_light_eV": {"HSE06": 0.23, "DD-r²SCAN": 0.81, "HISS": 0.64}, "its_width_at_0_K_eV": {"DD-r²SCAN": 0.48, "HISS": 0.49}, "absorbed_light_that_frees_the_carrier_eV": {"HSE06": 2.17, "DD-r²SCAN": 2.95, "HISS": 2.88, "r²SCAN": 1.34}, "direct_multiphonon_cross_section_at_300_K_cm²": {"HSE06": 1e-14, "DD-r²SCAN": 1.4e-16, "HISS": 9.8e-16, "r²SCAN": 5.5e-15}, "its_range_among_the_hybrids_in_decades": 1.9, "in_HSE06": {"coupling_eV_per_u½Å": 0.02, "coupling_taken_at": "Al_Ga–S_O(+1)", "Sommerfeld_factor_at_300_K": 1.0, "coefficient_at_300_K_cm³_per_s": 6.1e-08, "cross_section_cm²": {"150 K": 1.3e-14, "450 K": 8.4e-15}, "its_activation_energy_near_300_K_eV": -0.01}}, "agreement_between_methods": {"the_level_lies": {"in the gap's lower half": "HSE06, DD-r²SCAN, HISS and r²SCAN"}, "the_lower_barrier_on_the_curves_is": {"the hole's": "HSE06, DD-r²SCAN, HISS and r²SCAN"}, "the_electron's_capture_is": {"inverted": "HSE06, DD-r²SCAN, HISS and r²SCAN"}, "the_hole's_capture_is": {"inverted": "HSE06, DD-r²SCAN and HISS", "not inverted": "r²SCAN"}, "range_of_λ_among_the_hybrids_as_percent_of_its_mean": 14}, "atoms_in_HSE06": {"orbital_that_takes_the_carrier": "By Löwdin's projections at x = 0.5 and one k-point, which can make like atoms differ, it has 59% on S1 (mostly p), 9% on O6 (mostly p) and 7% on O7 (mostly p), and 3% on the half of the atoms that is furthest from the defect.", "bonds_and_near_distances_that_change_most_Å_from_+1_to_0": ["Ga2–S1 2.350 → 2.263", "Ga4–O6 1.981 → 1.908", "O4–Ga3 2.073 → 2.003", "Ga1–S1 2.233 → 2.176", "O8–Ga6 2.054 → 1.998", "O7–Ga5 1.963 → 1.908"], "columns": "atom | place at x = 0, in Å from the defect's middle | move to x = 1, in Å | moments at x = 0 and 1, in μB | Bader charges likewise", "nearest_atoms": ["Al1 | -0.31 -0.83 0.77 | -0.01 0.04 -0.02 | 0.02 0.00 | 2.57 2.56", "S1 | 0.31 0.83 -0.77 | 0.15 0.02 0.10 | 0.62 0.00 | -0.69 -1.15", "O1 | -0.47 -2.16 2.04 | -0.01 0.00 -0.02 | 0.00 0.00 | -1.46 -1.45", "O2 | -2.10 -0.65 0.27 | -0.03 -0.01 0.02 | 0.03 0.00 | -1.43 -1.44", "O3 | 0.01 -2.17 -0.50 | 0.00 0.01 -0.01 | 0.00 0.00 | -1.44 -1.44", "Ga1 | -0.57 0.87 -2.83 | 0.07 0.01 0.20 | 0.02 0.00 | 1.88 1.84", "Ga2 | -0.30 2.54 0.71 | -0.01 -0.04 -0.05 | 0.02 0.00 | 1.97 1.94", "O6 | 2.46 -0.61 -1.79 | 0.11 -0.06 -0.06 | 0.09 0.00 | -1.30 -1.34", "O7 | 2.48 2.37 -1.80 | 0.09 0.05 -0.05 | 0.06 0.00 | -1.31 -1.34", "O8 | 1.61 2.42 1.30 | 0.01 0.03 0.04 | 0.01 0.00 | -1.34 -1.34", "Ga3 | 1.45 -2.19 2.72 | 0.00 0.01 -0.01 | 0.00 0.00 | 2.05 2.05", "Ga4 | 2.81 -2.17 -2.97 | 0.03 -0.01 -0.01 | 0.00 0.00 | 2.05 2.05", "Ga5 | 2.81 3.91 -2.98 | 0.03 0.01 -0.01 | 0.00 0.00 | 2.05 2.05", "Ga6 | 1.46 3.92 2.70 | -0.01 -0.01 0.00 | 0.00 0.00 | 2.05 2.05"]}, "curves_in_HSE06": {"columns": "x | Q in u½Å | the cell's energy in eV above its own minimum, of Al_Ga–S_O(+1) | of Al_Ga–S_O(0). Brackets mark a point that the curve leaves out, as one charge's electrons are changing their state there or before it, and a dash one that wasn't obtained.", "points": ["-1.98 | -5.40 | 2.601 | 5.868", "-1.46 | -3.97 | 1.401 | 4.131", "-0.96 | -2.61 | 0.603 | 2.696", "-0.47 | -1.28 | 0.143 | 1.554", "0.00 | 0.00 | 0.000 | 0.736", "0.25 | 0.68 | 0.040 | 0.418", "0.50 | 1.36 | 0.159 | 0.188", "0.75 | 2.05 | 0.353 | 0.048", "1.00 | 2.73 | 0.616 | 0.000", "1.43 | 3.90 | (1.190) | 0.145", "1.87 | 5.11 | (1.805) | 0.607", "2.32 | 6.32 | – | 1.407", "2.78 | 7.57 | – | 2.607"]}, "host_crystal": {"primitive_cell_Å": ["0.0000 3.0398 0.0000", "-1.3888 0.0000 5.6410", "6.1283 -1.5199 0.0022"], "supercell_matrix": [[-2, -2, -1], [-4, 1, 0], [1, -1, -2]], "nearest_image_Å": 12.6, "means_over_directions_in_r²SCAN": {"optical_permittivity": 3.78, "static_permittivity": 11.0, "mean_longitudinal_optical_phonon_meV": 80}, "masses_of_one_band_and_valley_in_HSE06": {"electron": {"density_of_states": 0.27, "harmonic_mean": 0.27}, "hole": {"density_of_states": 3.7, "harmonic_mean": 3.6}}}, "notes_on_the_results": {"notes_with_values_in_HSE06_unless_they_name_another_method": ["Al_Ga–S_O(+1) is never the lowest charge (a negative U), by at least 0.45 eV: +2 and 0 are equal at 1.59 eV from the valence band's edge.", "In the search for starts this pair at +1 and 0 lay above its separated parts at every Fermi level, so there it isn't bound, and would last only while they can't move."]}, "run_times": ["HSE06 relaxation and search for lower electronic states in our DFT code, 3 runs (170 atoms): 21 to 29 s each on one H100.", "HSE06 in our DFT code: both charges' relaxations, the points of both curves, and the searches for lower electronic states (170 atoms): 210 s on one H100.", "HSE06 relaxation of the perfect supercell, and band edges in the primitive cell, in our DFT code (170 atoms): 19 s on one H200.", "HSE06 electron–phonon couplings with the band edges in our DFT code (170 atoms): 174 s on one H100.", "DD-r²SCAN in our DFT code: both charges' relaxations, the points of both curves, and the searches for lower electronic states (170 atoms): 287 s on one H100.", "DD-r²SCAN relaxation of the perfect supercell, and band edges in the primitive cell, in our DFT code (170 atoms): 17 s on one H200.", "HISS in our DFT code: both charges' relaxations, the points of both curves, and the searches for lower electronic states (170 atoms): 252 s on one H100.", "HISS relaxation of the perfect supercell, and band edges in the primitive cell, in our DFT code (170 atoms): 51 s on one H200.", "r²SCAN in our DFT code: both charges' relaxations, the points of both curves, and the searches for lower electronic states (170 atoms): 904 s on 32 vCPUs (AMD EPYC 9755).", "r²SCAN relaxation of the perfect supercell, and band edges in the primitive cell, in our DFT code (170 atoms): 20 s on 32 vCPUs (AMD EPYC)."]}